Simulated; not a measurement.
{"conductor": "CuAl2 (θ phase)", "boundary": "(101)[010] symmetric tilt boundary", "disorientation_deg": 77, "guest": "Mo in place of Al", "series": ["The resistance that guests add to the (101)[010] symmetric tilt boundary of CuAl2 (θ phase)", "The resistance that Mo adds to conductors' grain boundaries"], "method": "Landauer transmission at zero bias between two semi-infinite perfect crystals, from plane-wave PAW DFT in our DFT code, in r²SCAN, PBEsol and LAK (the meta-GGA of Lebeda, Aschebrock and Kümmel), all on one structure. The junction's potential comes from a slab of 81 atoms, with about 15 Å or more of each crystal, k-points that span 38 Å or more, a Gaussian smearing of 0.1 eV and no search for lower electronic states. Each crystal's potential comes from a bulk run of its own. The plane waves fade out smoothly around 450 eV in r²SCAN, 360 eV in PBEsol and 570 eV in LAK. The conductance per area, G, is averaged over the electrons' energies at 300 K, with the atoms at rest, and is summed over 1,445 inequivalent k-points in r²SCAN, which the program refined. With G₁ and G₂ the perfect crystals' ballistic conductances, the specific resistance is 1/G − (1/G₁ + 1/G₂)/2, a formula that takes the arriving electrons' directions to be randomised. 1 fΩ m² is 10⁻¹⁵ Ω m². Those sizes and methods are of the cell with 4.34 guests per nm². The clean boundary has the same cutoffs, in its own repeat.", "structure_found_by": "The clean boundary is flat, ordered and at 0 K. 2,770 trials on interatomic potentials, ranked by the learned potential PET-MAD, proposed its forms, at the crystal's own composition. r²SCAN relaxed the best in a periodic bicrystal, whose boundaries are about 13 Å apart, and this is the lowest that ended soundly, or the simplest that ties with it. It was then set between two perfect crystals at r²SCAN's lattice, which were held at the offset of that bicrystal's grains, and r²SCAN relaxed the 21 Å between them again, in a slab with about 7 Å or more of each. At 1.08 guests per nm², a learned potential proposed the guest's sites, r²SCAN relaxed 5 of them, and the lowest sound one was taken. Each denser cell starts from that site in a smaller repeat, with no new search, so it needn't be the lowest form at its coverage, and whether it would form wasn't calculated. Every cell was relaxed as a bicrystal with guests at one of its two boundaries, whose grains could part and slide, and then between perfect crystals as the clean one was. The guests are an ordered array, and not a random one. The dilute guest had no moment over 0.1 μB, so no cell has spin.", "tests": "On 15 ordered grain boundaries in 11 conductors, 25 Å of each crystal in the slab changed the resistance by at most 0.5%. Relaxing a region about 10 Å thicker around each of those boundaries changed its resistance by at most 2%. As a second code, SIESTA with TBtrans repeated 200 of our smaller ordered boundaries in PBEsol, on the same structures and by the same formula. Of those, 95 had a guest, and 183 were drawn at random. It gave no result on 2 more. Our DFT code's whole resistance differed from SIESTA's by a median 1.3%, and by at most 20%. In seven null tests, in which the guest was the host's own atom in a shaken supercell, the resistance came within 1.5% of the clean boundary's, and our margin for a real change is twice that. Without the refined run, what the guests add in the main method moved by a median 0.2% of the clean boundary's resistance, and by at most 3%, in 51 cells of 19 cases. A null test at copper's coherent twin was then 3.6% off, so without that run the margin is 7% at a boundary that reflects under a tenth.", "lab_check": "We found no usable measurement of what a known amount of an impurity adds to a boundary's resistance. On elemental metals' clean boundaries this method missed its lab check, as in earlier studies, since real polycrystals resisted up to several times as much.", "the_dilute_site": {"about": "In r²SCAN, PBEsol and RPBE, on r²SCAN's structures, scaled to each method's lattice, at a fixed length and at 0 K. A negative energy favours the boundary over the guest's lowest such site in the bulk. In 20 tests, twice the area moved such an energy by about 0.04 eV on average (3 to 6% of the mean size), and by 0.2 eV at most. The lab check above isn't of these energies.", "sort": "in place of Al", "distance_from_the_boundary's_plane_A": 1.4, "segregation_energy_eV": {"r²SCAN": -0.28, "PBEsol": -0.22, "RPBE": -0.27}}, "by_coverage": [{"guests_per_nm2": 1.08, "guests'_spacing_along_their_rows_and_between_those_A": [9.8, 9.5], "doubts": ["Some of these results are doubtful; see the notes after them."], "results": {"r²SCAN": {"specific_resistance_fOhm_m2": 0.862, "conductance_per_fOhm_m2": 0.5304, "perfect_crystal's_ballistic_conductance_per_fOhm_m2": 0.977, "percent_of_channels_reflected": 45.7, "program's_estimate_of_the_k_sum's_error_in_the_conductance_percent": 0.8}, "PBEsol": {"specific_resistance_fOhm_m2": 0.81, "conductance_per_fOhm_m2": 0.5562, "perfect_crystal's_ballistic_conductance_per_fOhm_m2": 1.01, "percent_of_channels_reflected": 45.1, "program's_estimate_of_the_k_sum's_error_in_the_conductance_percent": 0.8}, "LAK": {"specific_resistance_fOhm_m2": 0.877, "conductance_per_fOhm_m2": 0.5204, "perfect_crystal's_ballistic_conductance_per_fOhm_m2": 0.957, "percent_of_channels_reflected": 45.6, "program's_estimate_of_the_k_sum's_error_in_the_conductance_percent": 0.8}}, "clean_boundary's_specific_resistance_fOhm_m2": {"r²SCAN": 0.669, "PBEsol": 0.637, "LAK": 0.677}, "added_resistance_fOhm_m2": {"r²SCAN": 0.193, "PBEsol": 0.173, "LAK": 0.2}, "added_as_percent_of_the_clean": {"r²SCAN": 29, "PBEsol": 27, "LAK": 30}, "agreement": "All 3 methods with a value have it raise the resistance, by 27% to 30%.", "in_r²SCAN": {"guest's_neighbours_within_1.25_times_its_shortest_bonds_A": {"Al": [2.6, 2.71, 2.75, 2.75, 2.82, 2.9, 2.95, 2.96, 3.14], "Cu": [2.82, 2.9, 2.96, 2.97]}, "widening_over_the_clean_boundary_A": 0.0, "grains'_slide_from_the_start_A": 0.06, "largest_change_in_a_distance_under_3.5_A_from_the_start_A": 0.04, "guest's_Bader_charge_e": "left out, as the program doubted its basins"}, "notes_on_the_results": {"doubts": ["In r²SCAN and PBEsol and LAK this cell or the clean one lacks the second, refined self-consistent run, so their difference is less sure."]}}, {"guests_per_nm2": 4.34, "guests'_spacing_along_their_rows_and_between_those_A": [4.9, 4.7], "doubts": ["Some of these results are doubtful; see the notes after them."], "results": {"r²SCAN": {"specific_resistance_fOhm_m2": 1.84, "conductance_per_fOhm_m2": 0.3495, "perfect_crystal's_ballistic_conductance_per_fOhm_m2": 0.977, "percent_of_channels_reflected": 64.2, "program's_estimate_of_the_k_sum's_error_in_the_conductance_percent": 0.8}, "PBEsol": {"specific_resistance_fOhm_m2": 1.76, "conductance_per_fOhm_m2": 0.3639, "perfect_crystal's_ballistic_conductance_per_fOhm_m2": 1.01, "percent_of_channels_reflected": 64.1, "program's_estimate_of_the_k_sum's_error_in_the_conductance_percent": 0.8}, "LAK": {"specific_resistance_fOhm_m2": 1.87, "conductance_per_fOhm_m2": 0.3427, "perfect_crystal's_ballistic_conductance_per_fOhm_m2": 0.957, "percent_of_channels_reflected": 64.2, "program's_estimate_of_the_k_sum's_error_in_the_conductance_percent": 0.8}}, "clean_boundary's_specific_resistance_fOhm_m2": {"r²SCAN": 0.669, "PBEsol": 0.637, "LAK": 0.677}, "added_resistance_fOhm_m2": {"r²SCAN": 1.17, "PBEsol": 1.12, "LAK": 1.2}, "added_as_percent_of_the_clean": {"r²SCAN": 175, "PBEsol": 176, "LAK": 177}, "agreement": "All 3 methods with a value have it raise the resistance, by 175% to 177%.", "in_r²SCAN": {"guest's_neighbours_within_1.25_times_its_shortest_bonds_A": {"Al": [2.58, 2.72, 2.73, 2.8, 2.8, 2.81, 2.91, 2.95, 3.01], "Cu": [2.87, 2.88, 2.96, 2.96]}, "widening_over_the_clean_boundary_A": -0.07, "grains'_slide_from_the_start_A": 0.36, "largest_change_in_a_distance_under_3.5_A_from_the_start_A": 0.51, "guest's_Bader_charge_e": "left out, as the program doubted its basins"}, "notes_on_the_results": {"doubts": ["From its start at the searched site the grains slid by 0.4 Å, and neighbours' distances changed by up to 0.5 Å. So the boundary has changed its form, and the added resistance includes that.", "In r²SCAN and PBEsol and LAK this cell or the clean one lacks the second, refined self-consistent run, so their difference is less sure."]}}], "the_boundary": {"about": "In r²SCAN, for the clean boundary in the periodic bicrystal. A bond joins unlike atoms within 3.2 Å. An atom is disturbed if its neighbours lie, as a root mean square, over a tenth of the shortest bond from their places in either grain. So small an energy is sensitive to the k-points. ", "lattice_constants_A": [6.001, 6.001, 4.8], "energy_J_m2": 0.232, "excess_volume_A3_per_A2": 0.16, "repeat's_area_A2": 23.1, "the_boundary's_plane_is": "a mirror", "disturbed_atoms_per_nm2": 13.0, "net_bonds_missing_per_nm2": 0.0, "shortest_distances_A": {"bicrystal": {"Al–Al": 2.66, "Al–Cu": 2.4, "Cu–Cu": 2.41}, "bulk": {"Al–Al": 2.7, "Al–Cu": 2.56, "Cu–Cu": 2.4}}}, "structure_at_4.34_guests_per_nm2": {"guest's_place_among_the_atoms_between_counted_from_0": 14, "repeat_in_the_plane_A": [[3.0007, 3.8423, 0.0], [-3.0007, 3.8423, 0.0]], "lower_crystal": {"fills_the_heights_below_A": 2.899, "vectors_A": [[3.0007, 3.8423, 0.0], [-3.0007, 3.8423, 0.0], [0.0, 2.9978, 3.7484]], "atoms_A": [["Cu", 3.004, 5.438, 3.836], ["Cu", 3.004, 6.937, 5.71], ["Al", 6.96, 3.943, 3.496], ["Al", 2.048, 4.591, 6.05], ["Al", 3.96, 3.092, 4.176], ["Al", 5.049, 5.442, 5.37]]}, "atoms_between_A": [["Al", 0.968, 3.937, 3.486], ["Cu", 0.01, 1.593, 3.832], ["Al", -2.028, 3.097, 4.171], ["Al", -0.937, 5.437, 5.352], ["Cu", 0.021, 3.081, 5.704], ["Al", 2.068, 4.572, 6.058], ["Al", -2.026, 3.072, 7.241], ["Cu", 0.0, 4.588, 7.55], ["Al", 0.912, 2.202, 7.921], ["Al", 1.885, 4.579, 9.329], ["Cu", -0.036, 6.101, 9.409], ["Al", -0.966, 3.718, 9.758], ["Al", 0.9, 2.194, 10.907], ["Cu", 0.051, 7.547, 11.298], ["Mo", 0.358, 4.75, 11.916], ["Al", -1.308, 3.194, 13.128], ["Al", 1.848, 2.756, 13.229], ["Cu", -0.063, 1.159, 13.339], ["Al", 0.728, 4.841, 14.688], ["Cu", -0.045, 7.285, 15.259], ["Al", 0.852, 1.904, 15.614], ["Al", -1.043, 3.379, 16.74], ["Cu", -0.067, 5.7, 17.028], ["Al", 1.936, 4.222, 17.394], ["Al", 0.881, 1.888, 18.578], ["Cu", -0.093, 4.235, 18.926], ["Al", -2.123, 2.721, 19.259], ["Al", 1.963, 4.226, 20.434], ["Cu", -0.08, 2.737, 20.782], ["Al", -1.031, 5.09, 21.13], ["Al", -2.133, 2.749, 22.305], ["Cu", -0.092, 1.248, 22.648], ["Al", 0.862, 3.592, 22.998]], "upper_crystal": {"fills_the_heights_above_A": 23.582, "vectors_A": [[-3.0007, -3.8423, 0.0], [3.0007, -3.8423, 0.0], [0.0, -2.9978, 3.7484]], "atoms_A": [["Cu", 5.905, 2.751, 20.77], ["Cu", 5.905, 1.252, 22.644], ["Al", 1.948, 4.247, 20.43], ["Al", 6.86, 3.599, 22.985], ["Al", 4.949, 5.098, 21.11], ["Al", 3.86, 2.748, 22.304]]}}, "run_times": ["r²SCAN relaxation between two leads, in our DFT code (57 atoms): 10 s on one H200.", "r²SCAN relaxation of a bicrystal and its third vector, in our DFT code (168 atoms): 191 s on 32 vCPUs (Intel Xeon).", "r²SCAN relaxation of a bicrystal and its third vector, in our DFT code (168 atoms): 11 s on one H200.", "r²SCAN relaxation between two leads, in our DFT code, 2 runs (57 to 228 atoms): 43 to 178 s each on 32 vCPUs (AMD EPYC).", "r²SCAN transmission in our DFT code (324 atoms): 326 s on one H100.", "PBEsol transmission in our DFT code (324 atoms): 256 s on one H100.", "LAK transmission in our DFT code (324 atoms): 457 s on one H100.", "r²SCAN transmission in our DFT code, 2 runs (81 atoms): 820 to 2,044 s each on 32 vCPUs (Intel Xeon).", "PBEsol transmission in our DFT code, 2 runs (81 atoms): 427 to 2,052 s each on 32 vCPUs (AMD EPYC, Intel Xeon).", "LAK transmission in our DFT code, 2 runs (81 atoms): 707 to 1,171 s each on 32 vCPUs (AMD EPYC).", "r²SCAN relaxation of a bicrystal and its third vector, in our DFT code, 2 runs (42 atoms): 17 to 65 s each on 16 vCPUs (AMD EPYC, Intel Xeon)."]}